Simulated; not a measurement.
{"material": "amorphous SiO₂/largely crystalline HfO₂ with an oxide layer of 50% Mg and 50% Tm, at 3.6×10¹⁴ cations/cm²", "family": "thinner and thicker dipole layers between amorphous silica and largely crystalline hafnia", "design": {"dopant": "Mg", "codopant": "Tm", "share": 50, "cations": 4}, "added_cations_1e14_per_cm2": {"Mg": 1.81, "Tm": 1.81}, "method": "Learned potentials made this structure. NEP89 quenched the two films, and PET-MAD relaxed them, and then, with every mass set to 25 u, melted the middle of the stack at 5000 K, held it at 3200 K for 4.5 ps, cooled it to 1400 K in 9 ps and then to 100 K, and relaxed it. r²SCAN in our DFT code at 500 eV (PAW, Γ point, dipole correction) then relaxed it for up to 12 steps, towards 0.12 eV/Å. Atoms tagged 0 stayed where the potentials put them, and those tagged 2 moved as one body. The undoped stacks' and crystalline oxides' values were calculated beforehand in our DFT code, with the same PAW files. A threshold shift is the vacuum step of a blank, which is the same stack with a layer of HfO₂, less this stack's. The learned potential is poor for open 4f shells, so it melted Lu in place of Tm, and only the DFT relaxation tells the two apart. There Tm is trivalent, with its 4f electrons held in the core, so their levels are left out of the gap. The blank's layer has as many cations as this one. What HSE06 adds to the blank is taken from a blank with eight. No cell was tested for whether bonds still join the silica to the hafnia.", "check_against_measurements": "At this dose the method failed its check. With La, Al and Y, mean shifts from the blank were 0.165 V off, where predicting no shift gives 0.166, though the three came out in the measured order. From the stack with no layer, which wasn't the check's zero, they were 0.05 V off. The measured values were interpolated or scaled from other doses, and the other elements and quantities are unchecked at this one. Measured with Mg alone, in other stacks: −0.2 V (Ritzenthaler et al., ICICDT 2015) and −0.5 V (Sato et al., VLSI Symposium 2008), both at unknown doses. No measured shift was compared for Tm.", "limits": "There is no silicon channel, gate metal or fixed charge, and the layer was put at the interface by hand. The potentials have no explicit long-range electrostatics. PET-MAD's energies favour large dipoles more than r²SCAN's do, so it probably exaggerates differences between layers. The slab's free faces can set its gap. The melt's height is fixed by an assumed volume for each oxide, which the added thickness mostly repeats.", "note": "This is one small glass. Its step scatters from glass to glass by 0.6 to 1.2 V, depending on the layer, so only the mean of many is a prediction. A state's shares are as our DFT code divides it among the atoms, and another division would give other shares.", "caution": "Some of these results are doubtful; see the notes after them.", "zero_of_the_shifts": "The blank only adds HfO₂ to HfO₂, which should shift nothing, yet its vacuum step lies 0.21 ± 0.05 V from that of the stack with no layer, for an unknown cause. So the zero of these shifts is unsure by about that much, and those from the blank were mostly more negative than the measured ones.", "threshold_shift_of_all_cells_V": {"mean": -0.26, "standard_error": 0.084, "cells": 127, "mean_from_the_stack_with_no_layer": -0.047}, "r2SCAN": {"vacuum_step_hafnia_less_silica_eV": -1.313, "slab_gap_eV": 4.363, "highest_filled_state_shares": {"O": 0.95, "Si": 0.03, "Hf": 0.01, "Mg": 0.01, "Tm": 0.0}, "lowest_empty_state_shares": {"O": 0.4, "Si": 0.0, "Hf": 0.6, "Mg": 0.0, "Tm": 0.0}, "threshold_shift_V": -0.068, "largest_force_left_eV_per_angstrom": 0.064, "dopants": {"Mg": {"effective_coordination_number": 3.44, "oxygen_bond_angstrom": 1.937, "share_of_its_oxygens_on_Si": 0.62, "share_of_its_oxygens_on_Hf": 0.5}, "Tm": {"effective_coordination_number": 4.41, "oxygen_bond_angstrom": 2.153, "share_of_its_oxygens_on_Si": 0.86, "share_of_its_oxygens_on_Hf": 0.43}}, "Si_O_Si_bridges": 40, "oxygens_on_one_Si": 16, "O_O_bonds": 0}, "structure_from_the_learned_potentials": {"cell_angstrom": [10.5, 10.5, 28.0], "elements": "O O Si O O O O O O O Si O O O Si Si O O Si Si O O Si Si O O Si O Si Si O Si Si Si Si Si O Si Si O Si O Si O O O O O Si O O O O O O Si O O O O O O O Si O O Si O O O O O Hf O O Hf O O O O O Hf Hf Hf O Hf O O O O Hf O O O Hf O O Hf Hf O O O O O O O Hf O O O Hf Hf Hf O O O O O O O O Hf O O O Hf Hf Hf O Hf O Hf O O Hf O O O O Hf Hf Hf O O Mg O Mg O O Tm Tm O O", "tags": "010111010010110100001001011111000111000000000101000011110111110111111000211212212211112222212211112211211212211121122121221121121222211211221221111111111", "positions_angstrom": [[8.918, 8.432, 8.575], [0.938, 4.329, 15.972], [9.775, 1.052, 7.342], [8.201, 10.176, 10.454], [8.831, 7.508, 10.988], [5.918, 0.57, 11.394], [4.837, 8.443, 8.173], [10.327, 2.852, 10.783], [6.283, 1.078, 8.789], [0.777, 1.049, 6.754], [5.685, 3.756, 15.278], [5.702, 6.305, 5.745], [0.68, 0.422, 11.293], [4.717, 6.63, 10.144], [7.134, 6.383, 6.617], [8.466, 3.392, 15.041], [3.78, 4.45, 5.49], [2.109, 9.531, 5.629], [1.842, 8.138, 6.471], [5.511, 2.351, 8.143], [6.604, 6.379, 11.92], [2.535, 3.349, 7.444], [4.111, 5.93, 6.141], [8.861, 3.509, 10.628], [6.579, 3.515, 7.921], [4.212, 8.473, 16.303], [0.478, 1.479, 10.129], [3.658, 5.141, 12.453], [8.223, 6.31, 11.981], [8.113, 8.564, 9.969], [4.159, 5.885, 7.765], [8.142, 3.76, 7.643], [2.794, 3.078, 9.013], [8.497, 8.21, 14.248], [2.839, 3.79, 11.996], [0.82, 3.434, 14.637], [8.94, 2.442, 7.042], [2.239, 0.499, 6.327], [9.228, 8.556, 6.985], [8.087, 7.658, 6.215], [5.133, 6.892, 8.608], [8.111, 5.044, 6.618], [3.501, 2.99, 6.179], [4.367, 2.756, 9.212], [4.866, 2.257, 6.669], [7.018, 3.823, 14.358], [2.849, 6.98, 5.822], [8.691, 4.8, 11.608], [3.508, 9.333, 8.503], [3.264, 0.193, 7.609], [6.653, 6.576, 8.159], [2.259, 8.384, 8.04], [6.532, 8.354, 10.215], [1.732, 3.681, 13.285], [3.531, 2.309, 12.276], [5.599, 7.441, 11.23], [0.204, 7.961, 6.527], [2.512, 4.007, 10.395], [7.793, 2.272, 10.784], [4.918, 6.547, 14.636], [4.779, 8.333, 12.3], [9.11, 7.818, 15.691], [8.663, 4.085, 9.154], [6.999, 0.918, 10.31], [3.431, 9.676, 10.032], [9.786, 3.474, 14.093], [3.679, 5.624, 14.03], [1.868, 1.811, 9.389], [8.644, 6.744, 13.466], [9.102, 10.183, 6.732], [2.8, 1.732, 5.397], [9.939, 0.973, 8.961], [10.369, 8.013, 22.177], [5.143, 10.433, 18.965], [5.299, 2.18, 15.58], [6.869, 2.765, 22.179], [1.621, 5.148, 19.064], [1.622, 4.059, 22.551], [3.369, 1.29, 20.789], [4.002, 10.373, 13.886], [10.367, 9.265, 20.593], [3.369, 2.764, 22.177], [4.984, 8.619, 14.357], [6.913, 8.863, 18.519], [1.601, 10.477, 18.923], [8.672, 6.412, 16.974], [8.619, 1.62, 22.603], [3.369, 6.541, 20.791], [6.87, 6.54, 20.791], [8.618, 9.308, 22.551], [8.619, 5.428, 21.078], [8.599, 10.347, 18.965], [10.37, 6.542, 20.787], [1.618, 1.618, 22.601], [1.353, 1.194, 17.228], [4.929, 7.947, 18.654], [10.368, 10.221, 16.938], [0.105, 4.216, 18.094], [3.369, 8.014, 22.178], [5.119, 1.618, 22.603], [1.433, 1.944, 15.193], [6.901, 8.627, 14.382], [10.368, 1.291, 20.791], [1.942, 2.877, 18.058], [8.773, 7.863, 18.543], [5.12, 6.868, 22.603], [4.924, 6.667, 17.031], [6.868, 9.264, 20.594], [10.368, 4.015, 20.597], [3.369, 0.526, 16.975], [5.377, 1.184, 17.417], [8.627, 0.871, 17.13], [6.87, 8.013, 22.178], [4.21, 4.118, 14.648], [0.048, 6.171, 17.437], [5.115, 4.059, 22.552], [8.616, 4.06, 22.553], [3.296, 5.54, 17.058], [6.869, 1.291, 20.791], [4.859, 2.798, 18.446], [8.621, 6.868, 22.603], [5.119, 0.178, 21.078], [8.552, 4.961, 18.808], [10.064, 2.239, 17.679], [3.369, 4.014, 20.593], [3.36, 4.201, 18.534], [6.743, 3.997, 18.479], [1.618, 0.178, 21.076], [5.185, 5.315, 18.945], [5.119, 5.428, 21.079], [5.118, 9.308, 22.551], [8.618, 0.179, 21.078], [6.869, 4.013, 20.595], [1.774, 8.127, 17.885], [3.392, 9.246, 18.269], [1.617, 9.309, 22.549], [8.356, 1.836, 15.42], [8.65, 4.425, 16.307], [3.369, 9.263, 20.594], [10.369, 2.764, 22.179], [0.009, 8.917, 18.498], [1.618, 5.428, 21.079], [1.618, 6.868, 22.603], [6.844, 10.21, 16.983], [1.628, 6.275, 16.281], [6.832, 7.228, 17.179], [9.602, 10.238, 11.996], [2.351, 6.327, 14.497], [7.204, 2.171, 17.896], [3.461, 1.834, 14.412], [3.972, 0.158, 11.694], [5.941, 4.657, 16.607], [9.276, 9.38, 13.55]]}, "structure_after_r2SCAN": {"cell_angstrom": [10.5, 10.5, 28.0], "elements": "O O Si O O O O O O O Si O O O Si Si O O Si Si O O Si Si O O Si O Si Si O Si Si Si Si Si O Si Si O Si O Si O O O O O Si O O O O O O Si O O O O O O O Si O O Si O O O O O Hf O O Hf O O O O O Hf Hf Hf O Hf O O O O Hf O O O Hf O O Hf Hf O O O O O O O Hf O O O Hf Hf Hf O O O O O O O O Hf O O O Hf Hf Hf O Hf O Hf O O Hf O O O O Hf Hf Hf O O Mg O Mg O O Tm Tm O O", "tags": "010111010010110100001001011111000111000000000101000011110111110111111000211212212211112222212211112211211212211121122121221121121222211211221221111111111", "positions_angstrom": [[8.918, 8.432, 8.575], [0.935, 4.339, 15.883], [9.775, 1.052, 7.342], [8.197, 10.181, 10.446], [8.835, 7.513, 10.975], [5.905, 0.584, 11.382], [4.837, 8.443, 8.173], [10.331, 2.856, 10.772], [6.283, 1.078, 8.789], [0.777, 1.049, 6.754], [5.724, 3.763, 15.167], [5.702, 6.305, 5.745], [0.707, 0.433, 11.284], [4.73, 6.624, 10.142], [7.134, 6.383, 6.617], [8.482, 3.374, 14.929], [3.78, 4.45, 5.49], [2.109, 9.531, 5.629], [1.842, 8.138, 6.471], [5.511, 2.351, 8.143], [6.62, 6.399, 11.916], [2.535, 3.349, 7.444], [4.111, 5.93, 6.141], [8.861, 3.51, 10.627], [6.579, 3.515, 7.921], [4.218, 8.477, 16.229], [0.482, 1.488, 10.121], [3.686, 5.156, 12.396], [8.238, 6.314, 11.968], [8.114, 8.569, 9.963], [4.159, 5.885, 7.765], [8.142, 3.76, 7.643], [2.794, 3.078, 9.013], [8.538, 8.22, 14.211], [2.859, 3.809, 11.956], [0.828, 3.435, 14.554], [8.94, 2.442, 7.042], [2.239, 0.499, 6.327], [9.228, 8.556, 6.985], [8.087, 7.658, 6.215], [5.133, 6.892, 8.608], [8.111, 5.044, 6.618], [3.501, 2.99, 6.179], [4.367, 2.756, 9.212], [4.866, 2.257, 6.669], [7.048, 3.835, 14.235], [2.849, 6.98, 5.822], [8.69, 4.8, 11.604], [3.508, 9.333, 8.503], [3.264, 0.193, 7.609], [6.653, 6.576, 8.159], [2.259, 8.384, 8.04], [6.533, 8.363, 10.201], [1.747, 3.708, 13.223], [3.547, 2.332, 12.242], [5.611, 7.448, 11.216], [0.204, 7.961, 6.527], [2.501, 4.025, 10.365], [7.793, 2.276, 10.786], [4.925, 6.567, 14.565], [4.785, 8.342, 12.276], [9.154, 7.833, 15.655], [8.663, 4.085, 9.154], [7.0, 0.926, 10.311], [3.418, 9.642, 10.031], [9.804, 3.448, 13.988], [3.692, 5.639, 13.969], [1.878, 1.807, 9.387], [8.682, 6.746, 13.449], [9.102, 10.183, 6.732], [2.8, 1.732, 5.397], [9.939, 0.973, 8.961], [10.378, 7.961, 22.047], [5.149, 10.4, 18.833], [5.354, 2.192, 15.487], [6.877, 2.713, 22.049], [1.633, 5.126, 18.932], [1.63, 4.006, 22.421], [3.378, 1.238, 20.66], [4.037, 10.394, 13.86], [10.376, 9.212, 20.463], [3.378, 2.712, 22.047], [5.02, 8.65, 14.308], [6.911, 8.842, 18.39], [1.611, 10.432, 18.792], [8.66, 6.384, 16.87], [8.628, 1.567, 22.474], [3.378, 6.489, 20.662], [6.879, 6.488, 20.661], [8.626, 9.256, 22.421], [8.628, 5.376, 20.948], [8.613, 10.309, 18.828], [10.378, 6.49, 20.658], [1.626, 1.565, 22.472], [1.355, 1.168, 17.121], [4.928, 7.915, 18.552], [10.376, 10.201, 16.814], [0.11, 4.196, 17.968], [3.378, 7.962, 22.048], [5.127, 1.566, 22.473], [1.422, 1.948, 15.109], [6.941, 8.621, 14.32], [10.377, 1.239, 20.661], [1.95, 2.855, 17.93], [8.756, 7.821, 18.45], [5.128, 6.816, 22.473], [4.94, 6.638, 16.942], [6.877, 9.211, 20.465], [10.377, 3.963, 20.467], [3.382, 0.546, 16.835], [5.397, 1.166, 17.302], [8.641, 0.848, 17.001], [6.879, 7.961, 22.048], [4.24, 4.128, 14.573], [0.031, 6.172, 17.354], [5.123, 4.007, 22.422], [8.624, 4.008, 22.423], [3.311, 5.511, 16.933], [6.878, 1.239, 20.661], [4.875, 2.783, 18.315], [8.63, 6.815, 22.474], [5.128, 0.126, 20.948], [8.553, 4.926, 18.694], [10.074, 2.214, 17.559], [3.377, 3.962, 20.463], [3.362, 4.176, 18.409], [6.752, 3.954, 18.368], [1.626, 0.126, 20.946], [5.193, 5.289, 18.819], [5.127, 5.376, 20.949], [5.127, 9.256, 22.422], [8.626, 0.127, 20.948], [6.877, 3.961, 20.465], [1.779, 8.102, 17.736], [3.401, 9.22, 18.124], [1.626, 9.256, 22.419], [8.343, 1.82, 15.302], [8.681, 4.391, 16.203], [3.378, 9.21, 20.464], [10.378, 2.712, 22.049], [-0.005, 8.871, 18.356], [1.627, 5.376, 20.949], [1.626, 6.816, 22.473], [6.852, 10.193, 16.853], [1.632, 6.305, 16.208], [6.834, 7.242, 17.033], [9.628, 10.214, 11.954], [2.357, 6.33, 14.422], [7.224, 2.132, 17.804], [3.478, 1.847, 14.391], [3.945, 0.166, 11.672], [5.993, 4.658, 16.497], [9.322, 9.396, 13.534]]}, "notes_on_the_results": {"known_limit": "Where our DFT code holds a lanthanide's 4f shell in the core, it uses pslibrary's PAW files with an added f projector. That projector was set by agreement with VASP, so a repeat in VASP isn't wholly independent. "}, "run_times": ["melt and quench of 2 cells with the learned potential PET-MAD, 64 runs (153 atoms): 1,889 to 3,567 s each on 4 vCPUs (AMD EPYC, Intel Xeon).", "r²SCAN relaxation in our DFT code, 128 runs (153 atoms): 100 to 646 s each on 16 vCPUs (AMD EPYC, Intel Xeon).", "HSE06 single point in our DFT code, 4 runs (153 atoms): 414 to 759 s each on 16 vCPUs (AMD EPYC)."]}